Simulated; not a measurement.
{"formula": "KCeHg2Br8", "space_group": "P-1", "property": "magnetic ground state among collinear orders", "method": {"name": "r²SCAN+rVV10", "program": "dft", "known_error": "On compounds of Ce, Yb and the actinides in our tests, it told rightly whether a magnet has a net moment or is an antiferromagnet in 29 of 41, and gave moments to 30 of 43 that have no magnetic order. Its competing phases and elements may have used any of our builds. Put on one zero, their energies agreed within 0.13 meV per atom in nine of ten, but about one magnetic run in fifty ended in another state."}, "notes": ["The moments are spins alone, and a site's is that within a sphere whose radius is about 0.4 of its atom's shortest bond.", "The values with spin–orbit coupling rest on a further run, with no atom moved and the spins started along c. All the others leave it out. A small change in Ce's spin doesn't show that the coupling matters little.", "r²SCAN leaves the 4f electron of trivalent Ce at the Fermi level, which can make an insulator a metal. A partly filled 4f shell has several states in r²SCAN, and a calculation can end in one that is up to 0.1 eV per atom above the lowest.", "Beside the open 4f shell of trivalent Ce, Eu or Yb, the gap in r²SCAN+rVV10 usually opens at the 4f levels, and was 4 to 8 times too narrow in our tests on five oxides.", "The moment on Ce is the spin alone, without the orbital moment, which opposes the spin and is usually larger."], "caution": "Some of these results are doubtful; see the notes after them.", "values": {"magnetic_order": "ferromagnetic", "kind_of_order_is_decided_in_this_method": false, "net_moment_μB_per_formula_unit": 1.0, "magnetisation_T": 0.028, "site_moments_μB": {"Ce": 1.01}, "with_spin_orbit": {"sizes_of_spin_moments_μB": {"Ce": 1.0}, "net_spin_moment_μB_per_formula_unit": 0.99}, "without_it_on_the_same_k_points": {"sizes_of_spin_moments_μB": {"Ce": 1.01}, "net_spin_moment_μB_per_formula_unit": 1.0}}, "structure": {"cell": {"a": 6.783, "b": 7.067, "c": 9.705, "alpha": 112.09, "beta": 91.5, "gamma": 104.48}, "sites": [["K", "1a", 0, 0, 0], ["Ce", "1b", 0, 0, 0.5], ["Hg", "2i", 0.4768, 0.2332, 0.8003], ["Br", "2i", 0.0888, 0.7267, 0.2092], ["Br", "2i", 0.1506, 0.7989, 0.6722], ["Br", "2i", 0.4228, 0.2774, 0.5538], ["Br", "2i", 0.4787, 0.2741, 0.0688]], "relaxed_in": "r²SCAN+rVV10", "starting_structure": "a calculated one from the Alexandria database"}, "ground_state": {"method": "r²SCAN+rVV10", "program": "dft", "energy_above_hull_meV_per_atom": 77}, "notes_on_the_results": {"notes": ["The lowest orders that were compared lie within 1 meV per magnetic atom of each other, so in this method the crystal would order only below about 10 K, if at all, unless other pairs of spins couple more strongly.", "The crystal's relaxation moved far from the starting structure.", "The magnetic order is undecided, since the lowest states are too close to rank with confidence. One of them has opposed spins and no net moment, and the values are for another.", "This is the lowest state found from 13 collinear starts. With the full k-points, and relaxed only where that promised a gain, the best other state, in which the share of Ce–Ce pairs that are opposed is none at 6.78 Å, none at 7.07 Å and all at 9.62 Å, lies within 0.1 meV per Ce of it."]}}